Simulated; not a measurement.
{"reaction": "[Cu(OH)₃(H₂O)] + H₂O + H⁺ + e⁻ ⇌ [Cu(OH)₂(H₂O)₃]", "what": "Reduction of Cu(III) with only water's ligands, at a net charge of 0, to Cu(II), with a proton for each electron", "about": "An equilibrium in water at 25 °C and infinite dilution, of the sort that decides what wet etches, cleans and polishes dissolve and keep in solution. A complex here has one central atom, and is given in its lowest form found, with whatever number of bound waters that has. Ions and ligands are crossed to fill series, so many of these species would really precipitate, polymerise or react further, or form too slowly to be seen, and none of that is considered.", "series": ["Reduction of M(III) with only water's ligands, at a net charge of 0, to M(II), with a proton for each electron", "Reduction of Cu(III) with only water's ligands, at a net charge of q, to Cu(II), with a proton for each electron"], "method": {"solvent": "There are two models of the water, both inside a continuum. The fuller one gives each solute 12 explicit outer waters, beyond any that are bound to its centre. The other has no outer waters. The continuum has no hydrogen bonds, and hydrates small or highly charged ions too weakly, so without outer waters a reaction that neutralises charge is often too favourable by many powers of ten.", "structures": "The learned potential OrbMol-v2, with a cheap continuum and corrections from DFT, searched the number of bound waters, the donors, the protons' places, the shape and the conformation. The lowest forms were then relaxed in B3LYP-D4 by PySCF, in C-PCM water with SMD's radii, with def2-SVP on H to F, def2-TZVP on heavier atoms (less the main groups' f functions), and diffuse functions on N, chalcogens and halogens. They were ranked by their free energy in ωB97M-V, the main method, less 8 kJ/mol for each bound water, which is our estimate of its gain from outer waters. The lowest was given outer waters, as were any close second and any likely form with one or two more bound waters, which may last only among outer ones. The lowest of those was then taken, by that method and the potential's vibrations, or by DFT's own where those were in doubt. It's used in every method. The model with no outer waters uses the form from which that cluster was begun, which needn't be its own lowest. Except under its clusters, a species is described below as it is with no outer waters.", "outer_waters": "The learned potential searched about 250 arrangements of the outer waters on that form, and B3LYP-D4 relaxed the whole of the likeliest cluster in which the solute keeps its protons and ligands. Its vibrations are from one-sided differences of DFT's forces, less the potential's estimate of their anharmonic error. A solute X has the chemical potential of X(H₂O)₁₂, less that of (H₂O)₁₂ at a twelfth of the liquid's concentration. One minimum so stands for the liquid's many arrangements. Bound waters may come off as it relaxes, which leaves more than 12 outer ones, and those further ones are subtracted at water's own chemical potential. The solute's conformation isn't searched again among the waters, so it may keep an inner hydrogen bond that they would really open. A free ligand, or an ion with only water's ligands, usually has the mean of two or three independent searches. Any CCSD(T) value with outer waters is ωB97M-V's, plus what CCSD(T) changes in the reaction without them, in which each proton is for this counted as H₃O⁺ less H₂O. There is none if a species has another form among the waters.", "free_energies": "All methods share the terms for nuclear motion: a rigid rotor with B3LYP-D4's unscaled harmonic vibrations, from differences of its forces, with Grimme's free-rotor entropy for modes under about 100 cm⁻¹. Small imaginary wavenumbers, which waters' nearly free turns often give, count as real. The terms include the spin's multiplicity and the symmetry number, which for a complex and its clusters is that of its donors on the nearest ideal polyhedron, halved if it's chiral and its ligand isn't. A linear complex has the whole molecule's, if that is larger. Other forms, conformers and orbital degeneracy aren't counted. Solutes are at 1 mol/L, and water is the pure liquid.", "energies": "Final energies are single points by PySCF, in the def2-TZVPD basis with density fitting, in SMD's continuum of water at 25 °C, with SMD18's radii for Br and I and at least 2 Å for each metal. Elements past Kr have def2's scalar-relativistic core potentials, and there is no other relativity, no spin–orbit coupling and no counterpoise correction. The second continuum is C-PCM, with 1.2 times the van der Waals radii (1.32 Å for H, and at least 2.4 Å for metals) and no surface tensions. The values in a vacuum are on the same structures. There most ions with two or more negative charges don't bind their last electrons, which only the basis holds in. Open shells are unrestricted. Several fillings of the centre's open shell were tried where its levels lie close.", "water": "With outer waters, a water molecule's chemical potential is the step from (H₂O)₁₂ to (H₂O)₁₃, by the means of about 16 searches of each. Without them, it's that of one molecule in the continuum, at 55.34 mol/L.", "electrons": "The electron is at the standard hydrogen electrode, with H₂ gas at 1 bar calculated in the same method.", "properties": "Charges, spins and Wiberg's bond orders are of ωB97M-V's orbitals in SMD, in intrinsic atomic orbitals that are built on the free atoms' Hartree–Fock orbitals. The frontier levels are that calculation's too, where the lowest empty one is often a diffuse state, and the dipole is about the centre of mass.", "tests": "Of 464 species that were searched again with twice the starts, 13 came out over 14 kJ/mol lower with outer waters, which is 2.5 powers of ten in a constant, and 13 as much higher. The largest fall was 25 kJ/mol. Of 925 searches of outer waters on ions that had several, 1 ended over 25 kJ/mol above their middle one, or the lower of two. Such a stray is left out, but wouldn't be noticed in a complex with a ligand, which nearly always has only one. In 189 reactions with no outer waters, ωB97M-V/def2-QZVPPD was 2.9 kJ/mol from the main method on average (4.2% of their free energies' mean size). In 189 reactions with no outer waters, ωB97M-V by Psi4 was 0.9 kJ/mol from the main method on average (1.3% of their free energies' mean size).", "runs": "The runs below include those on rival forms, whose warnings needn't apply to the forms that are used."}, "results": [{"model": "with 12 outer waters", "equation": "[Cu(OH)₃(H₂O)] + H₂O + H⁺ + e⁻ ⇌ [Cu(OH)₂(H₂O)₃]", "known_error": "Against 76 potentials that were measured, or follow from measured constants, ωB97M-V's values with 12 outer waters were 0.20 V off on average (34% of their mean size), with a mean error of +0.12. The other methods' average misses were: PBE0-D3(BJ) 0.19, r²SCAN-D4 0.31, CCSD(T) 0.08 (on 12). Between like-charged cases that differ only in the ion or the ligand, the 104 changes were off by 35% of their measured mean size, and 96% of the 83 of 0.2 V or more had the right sign. Within one oxidation state, the 46 changes were off by 14% of their measured mean size, and 100% of the 35 of 0.2 V or more had the right sign. The check of ωB97M-V, whose marks were 0.3 V, 50% and 85%, was passed. For the 4 with this case's charges, the mean error was +0.08. For the 47 with only water's ligands, the mean error was +0.14, with a standard deviation of 0.27. Too few have this ion to give an error for those.", "scatter": "Independent searches of one solute's outer waters scatter by about 6 kJ/mol, which here is a standard deviation of about 0.06 in the value.", "standard potential against the hydrogen electrode, in V": {"ωB97M-V": 2.41, "PBE0-D3(BJ)": 2.17, "r²SCAN-D4": 1.54}, "agreement": "The 3 methods agree in sign, and span 0.87, or 36% of ωB97M-V's value. They share the structures and the model of the water, whose errors aren't in that spread."}, {"model": "with no outer waters", "equation": "[Cu(OH)₃(H₂O)] + H₂O + H⁺ + e⁻ ⇌ [Cu(OH)₂(H₂O)₃]", "known_error": "Against 76 potentials that were measured, or follow from measured constants, ωB97M-V's values with no outer waters were 0.47 V off on average (83% of their mean size), with a mean error of +0.43. The other methods' average misses were: PBE0-D3(BJ) 0.36, r²SCAN-D4 0.27, LC-ωPBE-D3(BJ) 0.44, CCSD(T) 0.29 (on 12). Between like-charged cases that differ only in the ion or the ligand, the 104 changes were off by 29% of their measured mean size, and 99% of the 83 of 0.2 V or more had the right sign. Within one oxidation state, the 46 changes were off by 18% of their measured mean size, and 100% of the 35 of 0.2 V or more had the right sign. The check of ωB97M-V, whose marks were 0.3 V, 50% and 85%, was missed. For the 4 with this case's charges, the mean error was +0.25. For the 47 with only water's ligands, the mean error was +0.43, with a standard deviation of 0.37. Too few have this ion to give an error for those.", "standard potential against the hydrogen electrode, in V": {"ωB97M-V": 2.11, "PBE0-D3(BJ)": 1.9, "r²SCAN-D4": 1.23, "LC-ωPBE-D3(BJ)": 1.97}, "agreement": "The 4 methods agree in sign, and span 0.88, or 42% of ωB97M-V's value. They share the structures and the model of the water, whose errors aren't in that spread.", "in_another_continuum": {"ωB97M-V in C-PCM": 2.04}}], "change_per_unit_of_pH_V": -0.059, "free_energy's_parts_kJ_per_mol, with H₂ as the reductant": {"ωB97M-V energy in a vacuum": -206.3, "ωB97M-V SMD solvation": -35.2, "B3LYP-D4 nuclear motion, with spin and symmetry": 38.0, "total with no outer waters": -203.5, "ωB97M-V change to the model with outer waters": -28.9, "total with 12 outer waters": -232.4}, "species": [{"species": "[Cu(OH)₃(H₂O)]", "spin": "singlet", "spins_tried": ["singlet", "triplet"], "coordination_number": 4, "shape": "square planar", "opposite_each_other": ["H₂O and OH", "OH and OH"], "bonds_to_the_centre": [{"donor": "OH", "B3LYP-D4_lengths_Å": [1.803, 1.816, 1.821], "ωB97M-V_bond_orders": [0.49, 0.4, 0.41]}, {"donor": "H₂O", "B3LYP-D4_lengths_Å": [1.941], "ωB97M-V_bond_orders": [0.19]}], "ωB97M-V_charges_e": {"Cu": 1.55, "OH, on average": -0.57, "H₂O": 0.15}, "most_positive_proton": {"on": "O", "ωB97M-V_charge_e": 0.45, "B3LYP-D4_bond_length_Å": 0.974}, "ωB97M-V_levels_eV": {"highest filled": -10.681, "lowest empty": -1.955}, "ωB97M-V_dipole_D": 4.0, "ωB97M-V_SMD_solvation_energy_kJ_per_mol": -95.6, "B3LYP-D4_zero_point_energy_kJ_per_mol": 172.2, "symmetry_number": 2, "searched": {"relaxations by the learned potential": 660, "constitutions ranked by DFT": 29, "forms that DFT began to relax": 22}, "other_forms": [{"form": "[Cu(OH)₃(H₂O)₂]", "spin": "singlet", "shape": "square pyramidal", "donors": {"OH": 3, "H₂O": 2}, "free_energy_above_it_with_no_outer_waters_kJ_per_mol": {"ωB97M-V": 4.1, "PBE0-D3(BJ)": 6.6, "r²SCAN-D4": 2.5, "LC-ωPBE-D3(BJ)": 7.9}}, {"form": "[CuO(OH)(H₂O)₃]", "spin": "triplet", "shape": "square pyramidal", "donors": {"H₂O": 3, "OH": 1, "O": 1}, "free_energy_above_it_with_no_outer_waters_kJ_per_mol": {"ωB97M-V": 24.8, "PBE0-D3(BJ)": 39.7, "r²SCAN-D4": 91.0, "LC-ωPBE-D3(BJ)": 33.9}}], "B3LYP-D4_harmonic_wavenumbers_cm⁻¹": "118 155 190 216 235 240 272 298 361 396 525 560 603 617 737 902 920 1070 1552 3704 3769 3779 3784 3788", "B3LYP-D4_atoms_Å": "Cu 0.000 0.000 0.000; O -0.068 0.910 1.555; O -1.637 0.650 -0.462; O 1.631 -0.733 0.319; O -0.030 -0.990 -1.669; H 0.564 0.491 2.164; H -1.951 1.182 0.287; H 2.125 -0.216 0.975; H 0.859 -1.089 -2.056; H -0.590 -0.565 -2.344", "its_clusters_with_outer_waters": [{"hydrogen_bonds_given_to_the_outer_waters": 3, "hydrogen_bonds_taken_from_them": 3, "ωB97M-V_charge_on_them_e": 0.03, "B3LYP-D4_bonds_to_the_centre_Å": {"OH": [1.807, 1.821, 1.832], "H₂O": [1.91]}, "ωB97M-V_chemical_potential_less_that_with_no_outer_waters_kJ_per_mol": -14.3}, {"hydrogen_bonds_given_to_the_outer_waters": 4, "hydrogen_bonds_taken_from_them": 5, "ωB97M-V_charge_on_them_e": -0.02, "B3LYP-D4_bonds_to_the_centre_Å": {"OH": [1.81, 1.823, 1.84], "H₂O": [1.906]}, "ωB97M-V_chemical_potential_less_that_with_no_outer_waters_kJ_per_mol": -5.9}], "the_first_cluster's_B3LYP-D4_atoms_Å": "Cu 0.000 0.000 0.000; O 0.051 0.432 1.754; O -1.799 -0.311 0.153; O 1.766 0.330 -0.297; O -0.122 -0.522 -1.833; H 0.986 0.602 2.015; H -1.990 -0.298 1.105; H 2.231 0.538 0.543; H 0.563 -0.074 -2.358; H -1.027 -0.352 -2.291; O -1.082 2.976 1.675; H -0.690 2.075 1.770; H -1.746 2.862 0.962; O -2.358 -0.153 -3.034; H -3.020 0.105 -2.374; H -2.235 0.657 -3.603; O 2.711 1.004 2.225; H 3.290 0.518 2.831; H 2.888 1.972 2.370; O -1.974 2.113 -4.419; H -1.503 2.620 -3.704; H -1.389 2.115 -5.212; O 2.990 3.673 2.485; H 2.320 3.960 1.805; H 3.838 4.015 2.167; O -0.919 3.364 -2.291; H -0.002 3.098 -2.060; H -1.502 2.941 -1.614; O -2.668 2.212 -0.507; H -2.441 1.266 -0.333; H -3.563 2.211 -0.926; O 1.682 2.704 -1.550; H 2.442 2.816 -2.139; H 1.779 1.803 -1.131; O -5.123 2.230 -1.748; H -4.973 2.405 -2.712; H -5.549 1.360 -1.713; O -4.596 2.823 -4.368; H -3.642 2.577 -4.477; H -5.076 2.264 -4.997; O -0.379 2.064 -6.682; H -0.200 2.955 -7.024; H 0.500 1.694 -6.503; O 1.103 4.316 0.662; H 0.291 3.865 1.004; H 1.348 3.806 -0.143"}, {"species": "[Cu(OH)₂(H₂O)₃]", "spin": "doublet", "spins_tried": ["doublet"], "ωB97M-V_⟨S²⟩": 0.752, "coordination_number": 5, "shape": "square pyramidal", "opposite_each_other": ["H₂O and H₂O", "OH and OH"], "bonds_to_the_centre": [{"donor": "OH", "B3LYP-D4_lengths_Å": [1.898, 1.9], "ωB97M-V_bond_orders": [0.3, 0.29]}, {"donor": "H₂O", "B3LYP-D4_lengths_Å": [2.128, 2.128, 2.382], "ωB97M-V_bond_orders": [0.14, 0.14, 0.06]}], "ωB97M-V_charges_e": {"Cu": 1.42, "H₂O, on average": 0.06, "OH, on average": -0.8}, "ωB97M-V_spin_on_the_centre": 0.75, "most_positive_proton": {"on": "O", "ωB97M-V_charge_e": 0.43, "B3LYP-D4_bond_length_Å": 0.971}, "ωB97M-V_levels_eV": {"highest filled": -9.711, "lowest empty": 0.035}, "ωB97M-V_dipole_D": 4.19, "ωB97M-V_SMD_solvation_energy_kJ_per_mol": -161.6, "B3LYP-D4_zero_point_energy_kJ_per_mol": 254.4, "symmetry_number": 2, "searched": {"relaxations by the learned potential": 264, "constitutions ranked by DFT": 10, "forms that DFT began to relax": 8}, "other_forms": [{"form": "[Cu(OH)₂(H₂O)₂]", "spin": "doublet", "shape": "square planar", "donors": {"OH": 2, "H₂O": 2}, "free_energy_above_it_with_no_outer_waters_kJ_per_mol": {"ωB97M-V": -0.5, "PBE0-D3(BJ)": -3.4, "r²SCAN-D4": -0.1, "LC-ωPBE-D3(BJ)": -5.4}}, {"form": "[Cu(OH)₂(H₂O)]", "spin": "doublet", "shape": "T-shaped", "donors": {"OH": 2, "H₂O": 1}, "free_energy_above_it_with_no_outer_waters_kJ_per_mol": {"ωB97M-V": 14.8, "PBE0-D3(BJ)": 7.7, "r²SCAN-D4": 18.4, "LC-ωPBE-D3(BJ)": 4.4}}], "B3LYP-D4_harmonic_wavenumbers_cm⁻¹": "92i 56 67 71 102 137 141 147 170 178 189 197 222 234 294 298 358 422 435 460 516 537 556 768 808 1565 1571 1572 3746 3747 3762 3814 3815 3824 3824 3841", "B3LYP-D4_atoms_Å": "Cu 0.000 0.000 0.000; O 1.540 0.003 -1.468; O -1.278 -0.683 -1.228; O -0.623 2.280 -0.295; O 1.350 0.386 1.277; O -1.453 -0.332 1.519; H -0.971 2.426 -1.189; H 2.255 0.602 -1.195; H -0.966 -0.587 -2.139; H -2.164 -0.885 1.154; H 0.949 0.597 2.132; H 0.166 2.842 -0.246; H -1.104 -0.828 2.278; H 1.251 0.327 -2.337", "its_clusters_with_outer_waters": [{"hydrogen_bonds_given_to_the_outer_waters": 7, "hydrogen_bonds_taken_from_them": 5, "ωB97M-V_charge_on_them_e": -0.1, "B3LYP-D4_bonds_to_the_centre_Å": {"OH": [1.933, 1.937], "H₂O": [2.068, 2.1, 2.37]}, "ωB97M-V_chemical_potential_less_that_with_no_outer_waters_kJ_per_mol": -30.3}, {"hydrogen_bonds_given_to_the_outer_waters": 8, "hydrogen_bonds_taken_from_them": 6, "ωB97M-V_charge_on_them_e": -0.11, "B3LYP-D4_bonds_to_the_centre_Å": {"OH": [1.932, 1.942], "H₂O": [2.075, 2.082, 2.428]}, "ωB97M-V_chemical_potential_less_that_with_no_outer_waters_kJ_per_mol": -29.7}], "the_first_cluster's_B3LYP-D4_atoms_Å": "Cu 0.000 0.000 0.000; O 1.996 -0.986 -2.862; O -1.334 -0.037 -1.405; O 0.156 2.087 -0.183; O 1.437 0.035 1.293; O -1.672 -0.078 1.677; H -0.527 2.393 -0.830; H 2.435 -0.769 -2.008; H -1.042 -0.593 -2.144; H -2.483 -0.314 1.186; H 1.451 0.884 1.758; H 1.030 2.311 -0.604; H -1.747 0.872 1.914; H 1.868 -0.107 -3.290; O 0.317 -2.041 -0.105; H -0.455 -2.571 -0.421; H 0.550 -2.361 0.798; O -1.775 2.396 -2.071; H -2.675 2.671 -1.841; H -1.714 1.398 -1.867; O -3.358 -1.245 -0.332; H -2.631 -0.727 -0.817; H -4.195 -0.989 -0.747; O -0.895 1.978 -4.657; H -1.237 1.065 -4.812; H -1.281 2.233 -3.786; O -0.361 -2.271 -3.428; H -0.797 -2.714 -2.673; H 0.487 -1.885 -3.097; O -1.224 2.620 2.192; H -1.882 3.307 2.010; H -0.648 2.603 1.397; O 1.256 -2.288 2.470; H 0.554 -2.281 3.137; H 1.357 -1.328 2.180; O 3.343 -0.016 -0.585; H 3.251 0.897 -0.926; H 2.694 -0.030 0.174; O 2.445 2.502 -1.538; H 2.840 3.384 -1.602; H 2.183 2.244 -2.463; O 1.686 1.547 -3.934; H 0.755 1.730 -4.231; H 2.267 1.719 -4.710; O 3.351 2.016 -6.106; H 3.628 1.186 -6.525; H 4.183 2.436 -5.832; O -1.808 -3.324 -1.200; H -2.057 -4.226 -0.946; H -2.537 -2.731 -0.891; O -1.855 -0.598 -4.971; H -1.789 -0.944 -5.874; H -1.315 -1.217 -4.416"}], "run_times": ["a search by a learned potential (OrbMol-v2, with a cheap continuum), with single points by B3LYP-D4 in C-PCM water in PySCF, 5 runs (3 to 14 atoms): 18 to 187 s each on 8 vCPUs (AMD EPYC).", "relaxation of the likeliest forms by B3LYP-D4 in C-PCM water, in PySCF, 2 runs (3 to 13 atoms): 17 to 306 s each on 4 vCPUs (AMD EPYC).", "a search by a learned potential (OrbMol-v2, with a cheap continuum), with single points and forces by B3LYP-D4 in C-PCM water in PySCF, 3 runs (13 to 17 atoms): 86 to 413 s each on 8 vCPUs (AMD EPYC, Intel Xeon).", "relaxation of the likeliest forms by B3LYP-D4 in C-PCM water, in PySCF, 6 runs (13 to 17 atoms): 155 to 774 s each on 8 vCPUs (AMD EPYC, Intel Xeon).", "vibrations by B3LYP-D4 in C-PCM water, in PySCF, 6 runs (2 to 13 atoms): 5 to 426 s each on 4 vCPUs (AMD EPYC).", "def2-TZVPD single points in PySCF, in four functionals in SMD water, and in ωB97M-V also in C-PCM and a vacuum, 16 runs (2 to 16 atoms): 5 to 609 s each on 4 vCPUs (AMD EPYC, Intel Xeon).", "vibrations by B3LYP-D4 in C-PCM water, in PySCF, 2 runs (13 to 14 atoms): 157 to 166 s each on 16 vCPUs (AMD EPYC).", "a search of outer waters by a learned potential (OrbMol-v2, with a cheap continuum), 10 runs (46 to 53 atoms): 386 to 1,582 s each on 32 vCPUs (AMD EPYC, Intel Xeon).", "relaxation with outer waters by B3LYP-D4 in C-PCM water, in PySCF, 10 runs (46 to 53 atoms): 704 to 1,552 s each on 16 vCPUs (AMD EPYC, Intel Xeon).", "def2-TZVPD single points in PySCF, in three functionals in SMD water, 10 runs (46 to 53 atoms): 876 to 1,759 s each on 16 vCPUs (AMD EPYC, Intel Xeon).", "vibrations with outer waters by B3LYP-D4 in C-PCM water, in PySCF, 8 runs (46 to 53 atoms): 1,318 to 4,067 s each on 32 vCPUs (AMD EPYC, Intel Xeon).", "a search for forms with more bound waters by a learned potential (OrbMol-v2, with a cheap continuum), with single points by B3LYP-D4 in C-PCM water in PySCF (17 atoms): 41 s on 8 vCPUs (AMD EPYC).", "relaxation by B3LYP-D4 in C-PCM water, in PySCF (2 atoms): 17 s on 4 vCPUs (AMD EPYC)."]}